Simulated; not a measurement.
{"formula": "Gd3Sn7", "space_group": "Cmmm", "property": "surface energy and work function", "of": {"face": "(0 1 0)", "terminations": ["Gd, with Sn at 0.70 Å beneath it as cut", "2 Sn, with GdSn at 2.57 Å beneath it as cut"]}, "method": {"name": "r²SCAN on a slab", "program": "dft", "known_error": "In our r²SCAN tests on four faces of Fe and Ni, work functions were 0.25 to 1.0 eV too low, and Fe's mean surface energy matched measurement; other magnets' are untested."}, "notes": ["The slab was started in the crystal's magnetic order, and no other was tried at the face.", "The surface stress is rough: in our test on one face of a metal, it went from 0.8 to 1.9 N/m with the mesh and the thickness.", "The moments are sizes, for each element's outermost atoms, however deep those lie. Each is within a sphere whose radius is about 0.4 of its atom's shortest bond, so a change in that bond at the face changes the value by that alone.", "The cut breaks 20.4 Gd–Sn (3.31 to 3.32 Å) bonds per nm², for the two new faces together.", "The slab's two sides differ, so its energy and stress are their means, and any pair of numbers is in the order of the terminations.", "The slab is bare and stoichiometric. A learned potential (PET-OMat, with Tb for Gd) chose its cut and starting positions, from which r²SCAN relaxed it, with its middle held. A reconstruction may have been missed, and no other thickness was tried.", "The values leave out spin–orbit coupling.", "The remaining notes are on the crystal's structure and ground state.", "r²SCAN can choose the wrong magnetic order in a metal."], "structure": {"cell": {"a": 4.4, "b": 26.92, "c": 4.454}, "sites": [["Gd", "2a", 0, 0, 0], ["Gd", "4j", 0, 0.3128, 0.5], ["Sn", "2c", 0.5, 0, 0.5], ["Sn", "4i", 0, 0.2133, 0], ["Sn", "4i", 0, 0.4039, 0], ["Sn", "4j", 0, 0.0948, 0.5]], "relaxed_in": "r²SCAN", "starting_structure": "a measured one from the Crystallography Open Database", "slab": {"atoms": 20, "thickness_A": 13.5, "surface_cell": {"a": 4.45, "b": 8.8, "gamma": 90.0}}}, "values": {"mean_surface_energy_J_per_m2": 0.73, "work_function_eV": [2.72, 4.35], "mean_tensile_surface_stress_averaged_over_directions_N_per_m": 0.1, "outer_atoms_move_out_from_slab_middle_A": [{"Gd": -0.39}, {"Sn": 0.14}], "moment_within_spheres_of_topmost_atoms_μB": [{"Gd": 7.2}, {"Gd": 7.16}], "their_moment_within_spheres_in_the_crystal_μB": [{"Gd": 7.17}, {"Gd": 7.15}]}, "ground_state": {"method": "r²SCAN", "program": "dft", "energy_above_hull_meV_per_atom": 7, "magnetic_order": "antiferromagnetic"}, "run_times": {"this_property": ["The learned potential PET-OMat, first guess at the structure, which DFT may not use (20 atoms): 10 s on 4 vCPUs (AMD EPYC).", "The learned potential PET-OMat, screening and relaxations of candidate slabs, 3 runs (at most 96 atoms): from 44 s (1 face) to 3.4 min (12 faces) on 16 vCPUs (AMD EPYC), summing to 5.4 min.", "r²SCAN relaxation in a fixed cell, 4 runs (spin-polarised, cell with vacuum): from 64 s (20 atoms, 45 k-points, 5 steps) to 6.5 min (60 atoms, 15 k-points, 6 steps) on 16 vCPUs (AMD EPYC), summing to 17 min.", "r²SCAN relaxation in a fixed cell (80 atoms, 15 k-points, spin-polarised, cell with vacuum, 6 steps): 7.4 min on 32 vCPUs (AMD EPYC).", "r²SCAN single point, 8 runs (spin-polarised): from 55 s (20 atoms, 91 k-points, cell with vacuum) to 9.2 min (60 atoms, 28 k-points, cell with vacuum) on 16 vCPUs, summing to 31 min.", "r²SCAN single point (80 atoms, 28 k-points, spin-polarised, cell with vacuum): 8.2 min on 32 vCPUs (Intel Xeon).", "Together these used 22 vCPU-hours.", "These runs were for 5 cuts of its faces together."]}}